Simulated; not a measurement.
{"stack_from_the_bottom_up": "VSi2(0001) | about 3 O atoms per nm² | VSi2(0001)", "subject": "The electrical resistance and the adhesion of a join that holds foreign atoms, such as an etch, a precursor or the air leaves, as at the floor of a via in a chip's wiring.", "series": ["Conductors on both sides of about 3 O atoms per nm² (what changes is the conductor)", "O between two crystals of VSi2(0001) (what changes is its amount)"], "method": {"structure": "Plane-wave PAW r²SCAN in our DFT code, at 0 K, with a smooth cutoff centred on 540 eV and no spin–orbit coupling. The slab has 122 atoms and 71 Å², with vacuum beyond it and a dipole correction. Its crystals share one plane lattice, at which each bulk was relaxed along the normal. Each lead's outer planes keep that bulk's spacing, and the upper ones move as one block. The rest was relaxed with 12 k-points in the plane and 0.2 eV of Gaussian smearing, with spin. The candidate forms were ranked without spin, and only the lowest few were tried with it.", "search": "The learned potentials PET-MAD-XS and PET-MAD proposed forms, in 855 relaxations and short anneals. Those varied each crystal's translation and twin, the foreign atoms' places, those of a compound's unlike atoms, and the number of each lead's atoms at its face (by whole formula units), which come from or go to its bulk. 4 of 4 independent searches ended within 0.01 J/m² of PET-MAD's lowest. r²SCAN relaxed 13 forms, and the lowest that kept both leads' crystals whole is given, whose start PET-MAD had put 0.02 J/m² over its own. The faces, their orientation and the repeat were chosen, and the foreign atoms were kept at the join and from forming a gas's molecules, so their loss wasn't tried.", "resistance": "Landauer transmission at zero bias between two semi-infinite perfect crystals, from plane-wave PAW DFT in our DFT code, in r²SCAN, PBEsol and LAK (the meta-GGA of Lebeda, Aschebrock and Kümmel), all on one structure. The junction's potential comes from a slab of 338 atoms, with about 15 Å or more of each crystal, k-points that span 38 Å or more, a Gaussian smearing of 0.1 eV and no search for lower electronic states. Each crystal's potential comes from a bulk run of its own. The plane waves fade out smoothly around 540 eV in r²SCAN, 510 eV in PBEsol and 570 eV in LAK. The conductance per area, G, is averaged over the electrons' energies at 300 K, with the atoms at rest, and is summed over 74 inequivalent k-points in r²SCAN, on a fixed mesh of 12×12. With G₁ and G₂ the perfect crystals' ballistic conductances, the specific resistance is 1/G − (1/G₁ + 1/G₂)/2, a formula that takes the arriving electrons' directions to be randomised. 1 fΩ m² is 10⁻¹⁵ Ω m².", "adhesion": "The work of separation is the least that was found for a cut at the join, with the foreign atoms free to take any place on either face, so a fast crack may need more. The leads' atoms only relax after each such move, though that can rebuild a face. None comes from or goes to the bulk on parting, so the faces keep any vacancies of the join. The potentials relaxed 698 partings, and r²SCAN their best 6. Those came from two independent searches, whose works differed by 0.04 J/m² (1.5%). They tried other places for the foreign atoms only in cuts that ran among them or within about a plane of the nearest, though then from any depth, and only relaxed the other cuts. Each half keeps the stack's plane lattice, and was shaken and relaxed by r²SCAN, with no other search for reconstructions. The energies are single points with 28 k-points and 0.15 eV of smearing, extrapolated to none, each with a search for lower electronic states, which tries other magnetic orders in r²SCAN only. PBEsol and RPBE use r²SCAN's structures, scaled evenly to their own mean volume of the two leads."}, "checks_and_errors": {"resistance": "This method missed its lab check. On sharp joins of 27 pairs of elemental metals, the main method differed from the resistances measured in cold, mostly sputtered multilayers by a factor of 1.8 on average, with 16 too high, and several off by over threefold. A magnet counted by a quarter of the sum of its two spins' resistances. Without the 4 pairs that mix most in those samples the mean factor was 1.6. Where two pairs' measurements differ by over 75%, it ordered them rightly 83% of the time. Through a layer of h-BN it was many orders of magnitude under the one measurement, whose transferred sheet may not have been in clean contact. We found no usable measurement for a conducting liner, a residue or a compound's join. As a second code, SIESTA with TBtrans repeated 88 of our smaller junctions in PBEsol, on the same structures and by the same formula. Of those, 53 had a liner or residue, and 81 were drawn at random. It gave no result on 2 more. It hadn't finished 2 more. Our DFT code's whole resistance differed from SIESTA's by a median 1.9%, and by at most 17%.", "adhesion": "Works of adhesion missed our lab check, on 12 similar pairs, nearly all with Cu. Clean cells at 0 K differed from the measurements, most of which were made hot, by 99% of their size on average (10 too high).", "our_tests_of_these_stacks": "In 12 stacks, longer leads with refined k-points moved the resistance by under 4%, but by 9% through graphene. In eight, denser k-points moved the work by under 1%. The structure is far less sure. Nearly tied forms have differed twofold in resistance. In ten such joins a repeat of 1.6 to 2 times the area, with nearly the same amount, changed the resistance by a median 11% and by up to 33%. It changed the work by a median 11% and by up to 43%, except that the weakest join's doubled. Those changes include any misses of the searches. In 12 drawn at random, a search of twice the effort from another seed ended over 0.01 J/m² lower twice and higher twice, by up to 0.09 J/m² (about 4% of a typical work). ", "limits": "A join with foreign atoms is in the lowest form that was found with the conductors' faces free to rearrange, and not as a process would leave it. Leads of one conductor are aligned or twinned, so their clean join has no ordinary grain boundary and little or no resistance, whereas two conductors' has its own. The repeat is too small for wide islands. Semilocal functionals can make an oxide or a halide conduct too well."}, "layers_in_r²SCAN": {"lower VSi2": {"crystal": "C40", "surface_cells": 4, "principal_strains_in_the_plane_percent": [0.0, 0.0], "strain_along_the_normal_percent": 0.0}, "O": {"atoms": {"O": 2}, "atoms_per_nm2": 2.8, "range_of_their_heights_A": 1.14}, "upper VSi2": {"crystal": "C40", "surface_cells": 4, "principal_strains_in_the_plane_percent": [0.0, 0.0], "strain_along_the_normal_percent": 0.0, "least_angle_between_its_closest_rows_and_those_of_the_crystal_below_deg": 0}, "the_conductor's_atoms_at_the_join_beyond_two_perfect_faces": 0}, "resistance": {"by_method": {"r²SCAN": {"specific_resistance_fOhm_m2": 1.79, "conductance_per_fOhm_m2": 0.2352, "perfect_crystal's_ballistic_conductance_per_fOhm_m2": 0.407, "percent_of_channels_reflected": 42.2, "change_in_the_resistance_on_every_other_k_point_percent": 0.5}, "PBEsol": {"specific_resistance_fOhm_m2": 1.77, "conductance_per_fOhm_m2": 0.2467, "perfect_crystal's_ballistic_conductance_per_fOhm_m2": 0.438, "percent_of_channels_reflected": 43.7, "change_in_the_resistance_on_every_other_k_point_percent": 0.9}, "LAK": {"specific_resistance_fOhm_m2": 1.78, "conductance_per_fOhm_m2": 0.2311, "perfect_crystal's_ballistic_conductance_per_fOhm_m2": 0.392, "percent_of_channels_reflected": 41.0, "change_in_the_resistance_on_every_other_k_point_percent": 1.1}}, "range_across_methods_as_percent_of_their_mean": 1.3, "what_it_adds_to_a_via_of_10_by_10_nm_in_r²SCAN_ohm": 17.9, "spin": "These resistances are without spin. "}, "adhesion": {"the weakest cut": {"work_of_separation_J_m2": {"r²SCAN": 2.77, "PBEsol": 3.28, "RPBE": 2.4}, "O_atoms_on_each_half": {"lower": 2, "upper": 0}, "outer_layers_of_each_relaxed_half_ending_at_its_face": {"lower": "8 Si + 4 V / 8 Si + 4 V / 2 O", "upper": "8 Si + 4 V / 8 Si + 4 V"}, "work_functions_of_the_parted_faces_in_r²SCAN_eV": {"lower half": 4.47, "upper half": 4.05}}}, "other_low_forms": [{"r²SCAN_energy_over_the_given_form_J_m2": 0.02, "r²SCAN_specific_resistance_fOhm_m2": 1.65}, {"r²SCAN_energy_over_the_given_form_J_m2": 0.11, "r²SCAN_specific_resistance_fOhm_m2": 1.75}], "with_copper_for_comparison": {"Cu(111) | about 3 O atoms per nm² | Cu(111)": {"specific_resistance_fOhm_m2": {"r²SCAN": 0.345, "PBEsol": 0.337, "LAK": 0.352}, "work_of_separation_J_m2": {"r²SCAN": 2.54, "PBEsol": 2.65, "RPBE": 1.66}}}, "bonds_and_charges_in_r²SCAN": {"O": {"its_atoms": {"O": {"atoms": 2, "mean_bader_charge_e": -1.68, "mean_hirshfeld_moment_muB": 0.03}}, "their_neighbours": {"O-O": {"shortest_A": 2.32}, "O-Si": {"shortest_A": 1.7, "within_2.12_A": {"for_each_atom": 2.0, "mean_A": 1.74}}, "O-V": {"shortest_A": 1.98, "within_2.53_A": {"for_each_atom": 2.0, "mean_A": 1.99}}}, "the_leads'_atoms_that_it_touches_beyond_that_range": {"Si": {"atoms": 4, "mean_bader_charge_e": 0.33, "mean_hirshfeld_moment_muB": 0.01}, "V": {"atoms": 3, "mean_bader_charge_e": 1.01, "mean_hirshfeld_moment_muB": 0.58}}}, "the leads' deeper relaxed planes": {"lower VSi2": {"Si": {"atoms": 16, "mean_bader_charge_e": -0.43, "mean_hirshfeld_moment_muB": 0.01}, "V": {"atoms": 8, "mean_bader_charge_e": 0.87, "mean_hirshfeld_moment_muB": 0.16}}, "upper VSi2": {"V": {"atoms": 8, "mean_bader_charge_e": 0.87, "mean_hirshfeld_moment_muB": 0.18}, "Si": {"atoms": 16, "mean_bader_charge_e": -0.43, "mean_hirshfeld_moment_muB": 0.01}}}, "net_bader_charge_e_per_nm2": {"O": -4.7}}, "notes": ["From the bottom up, the repeat's layers of atoms around the O are 8 Si + 4 V / 8 Si + 4 V / 1 O / 8 Si + 4 V + 1 O (over 0.7 Å) / 8 Si + 4 V, with 2.1, 0.6, 1.6 and 2.2 Å between their mean heights. The plane there that the fewest bonds between the leads' atoms cross has 80% as many as in the lower crystal, counting a bond as fading from 2.56 to 2.86 Å.", "r²SCAN found moments of up to 1.6 μB in the stack, 1.5 μB in the lower half and 1.5 μB in the upper half, counting the slab's far faces.", "PBEsol found moments of up to 1.1 μB in the stack, 1.0 μB in the lower half and 1.0 μB in the upper half, counting the slab's far faces.", "RPBE found moments of up to 1.3 μB in the stack, 1.3 μB in the lower half and 1.3 μB in the upper half, counting the slab's far faces."], "structure": {"about": "The relaxed slab. Its first 24 atoms and its next 24 are perfect crystal, which the lower and the upper lead continue.", "cell_A": [[9.0595, 0.0, 0.0], [-4.5298, 7.8458, 0.0], [0.0, 0.0, 33.0]], "atoms_A": [["Si", 0.027, 6.523, 8.609], ["Si", 2.292, 2.6, 8.609], ["Si", 4.557, 6.523, 8.609], ["Si", 6.822, 2.6, 8.609], ["Si", -0.027, 1.323, 8.609], ["Si", -2.292, 5.246, 8.609], ["Si", 4.503, 1.323, 8.609], ["Si", 2.238, 5.246, 8.609], ["V", 2.265, 0.0, 8.609], ["V", 0.0, 3.923, 8.609], ["V", 6.795, 0.0, 8.609], ["V", 4.53, 3.923, 8.609], ["Si", -3.397, 7.161, 6.5], ["Si", -1.132, 3.238, 6.5], ["Si", 1.132, 7.161, 6.5], ["Si", 3.397, 3.238, 6.5], ["Si", 3.397, 0.685, 6.5], ["Si", 1.132, 4.608, 6.5], ["Si", 7.927, 0.685, 6.5], ["Si", 5.662, 4.608, 6.5], ["V", -1.132, 5.884, 6.5], ["V", 1.132, 1.961, 6.5], ["V", 3.397, 5.884, 6.5], ["V", 5.662, 1.961, 6.5], ["V", -2.228, 3.926, 23.559], ["V", 0.037, 0.003, 23.559], ["V", 2.301, 3.926, 23.559], ["V", 4.566, 0.003, 23.559], ["Si", 4.539, 2.603, 23.559], ["Si", 2.274, 6.526, 23.559], ["Si", 0.01, 2.603, 23.559], ["Si", -2.255, 6.526, 23.559], ["Si", 4.593, 5.249, 23.559], ["Si", 6.858, 1.326, 23.559], ["Si", 0.063, 5.249, 23.559], ["Si", 2.328, 1.326, 23.559], ["V", 3.434, 5.887, 25.668], ["V", 5.699, 1.965, 25.668], ["V", -1.096, 5.887, 25.668], ["V", 1.169, 1.965, 25.668], ["Si", 3.434, 3.241, 25.668], ["Si", 1.169, 7.164, 25.668], ["Si", -1.096, 3.241, 25.668], ["Si", -3.361, 7.164, 25.668], ["Si", 5.699, 4.611, 25.668], ["Si", 7.964, 0.688, 25.668], ["Si", 1.169, 4.611, 25.668], ["Si", 3.434, 0.688, 25.668], ["Si", 0.214, 6.338, 14.803], ["Si", 2.319, 2.592, 15.008], ["Si", 4.538, 6.525, 14.94], ["Si", 6.843, 2.624, 14.995], ["Si", -0.062, 1.359, 14.97], ["Si", -2.314, 5.258, 14.965], ["Si", 4.568, 1.376, 14.975], ["Si", 2.33, 5.211, 15.019], ["V", 2.155, 0.042, 14.727], ["V", 0.0, 3.951, 15.025], ["V", 6.858, -0.004, 15.01], ["V", 4.55, 3.925, 14.999], ["Si", -3.439, 7.123, 12.755], ["Si", -1.127, 3.245, 12.863], ["Si", 1.16, 7.208, 12.819], ["Si", 3.399, 3.247, 12.864], ["Si", 3.412, 0.695, 12.77], ["Si", 1.134, 4.599, 12.858], ["Si", 7.929, 0.682, 12.852], ["Si", 5.658, 4.583, 12.849], ["V", -1.147, 5.886, 12.805], ["V", 1.139, 1.947, 12.852], ["V", 3.386, 5.866, 12.837], ["V", 5.668, 1.961, 12.865], ["Si", -2.279, 6.522, 10.697], ["Si", -0.028, 2.601, 10.732], ["Si", 2.242, 6.517, 10.719], ["Si", 4.504, 2.6, 10.732], ["Si", 2.278, 1.331, 10.713], ["Si", 0.036, 5.241, 10.726], ["Si", 6.818, 1.33, 10.73], ["Si", 4.555, 5.241, 10.726], ["V", 9.045, 0.005, 10.708], ["V", -2.26, 3.924, 10.722], ["V", 4.534, -0.003, 10.704], ["V", 2.271, 3.924, 10.726], ["V", -2.223, 3.94, 17.135], ["V", 4.515, 7.833, 17.171], ["V", 2.295, 3.92, 17.152], ["V", 4.701, 0.081, 17.376], ["Si", 4.608, 2.628, 17.139], ["Si", 2.253, 6.51, 17.155], ["Si", 0.039, 2.593, 17.16], ["Si", -2.384, 6.347, 17.399], ["Si", 4.539, 5.25, 17.128], ["Si", 6.882, 1.346, 17.151], ["Si", 0.074, 5.237, 17.199], ["Si", 2.498, 1.518, 17.417], ["V", 3.432, 5.869, 19.311], ["V", 5.705, 1.963, 19.312], ["V", -1.091, 5.895, 19.341], ["V", 1.152, 1.985, 19.361], ["Si", 3.437, 3.26, 19.317], ["Si", 1.221, 7.138, 19.379], ["Si", -1.099, 3.245, 19.296], ["Si", -3.42, 7.203, 19.399], ["Si", 5.687, 4.594, 19.303], ["Si", 7.955, 0.702, 19.309], ["Si", 1.174, 4.595, 19.313], ["Si", 3.455, 0.641, 19.4], ["V", 4.567, 3.927, 21.445], ["V", 6.836, 0.006, 21.455], ["V", 0.035, 3.925, 21.441], ["V", 2.299, 0.003, 21.468], ["Si", 6.86, 2.61, 21.434], ["Si", 4.571, 6.51, 21.455], ["Si", 2.335, 2.604, 21.446], ["Si", 0.06, 6.523, 21.457], ["Si", 2.275, 5.245, 21.438], ["Si", 4.562, 1.338, 21.455], ["Si", -2.265, 5.247, 21.437], ["Si", 0.003, 1.327, 21.45], ["O", -0.588, 7.632, 15.551], ["O", 1.94, 0.06, 16.694]]}, "run_times": ["r²SCAN relaxation of a bulk crystal, in our DFT code (9 atoms): 27 s on 16 vCPUs (Intel Xeon).", "r²SCAN relaxation of the bulk crystals on their common plane lattice, in our DFT code (9 atoms): 31 s on 16 vCPUs (Intel Xeon).", "search for the stack's forms with the learned potentials PET-MAD-XS and PET-MAD, 4 runs (122 atoms): 1,308 to 2,690 s each on 16 vCPUs (AMD EPYC, Intel Xeon).", "r²SCAN relaxation of the stack, in our DFT code, 13 runs (116 to 122 atoms): 265 to 1,375 s each on 16 vCPUs (AMD EPYC, Intel Xeon).", "r²SCAN single point of a strained bulk crystal, in our DFT code (9 atoms): 129 s on 16 vCPUs (Intel Xeon).", "r²SCAN single point, in our DFT code, 6 runs (122 atoms): 106 to 142 s each on one H100.", "r²SCAN relaxation of the stack, in our DFT code, 3 runs (122 atoms): 40 to 43 s each on one H100.", "search for the weakest cut with the learned potentials PET-MAD-XS and PET-MAD, 2 runs (122 atoms): 245 to 300 s each on 16 vCPUs (AMD EPYC).", "r²SCAN relaxation of one of the parted halves, in our DFT code, 14 runs (48 to 74 atoms): 60 to 656 s each on 16 vCPUs (AMD EPYC, Intel Xeon).", "r²SCAN single point, in our DFT code, 4 runs (48 to 74 atoms): 611 to 2,798 s each on 16 vCPUs (AMD EPYC, Intel Xeon).", "PBEsol relaxation of a bulk crystal, in our DFT code (9 atoms): 105 s on 16 vCPUs (Intel Xeon).", "PBEsol single point, in our DFT code, 2 runs (48 to 74 atoms): 116 to 1,021 s each on 16 vCPUs (AMD EPYC, Intel Xeon).", "RPBE relaxation of a bulk crystal, in our DFT code (9 atoms): 23 s on 16 vCPUs (Intel Xeon).", "RPBE single point, in our DFT code, 2 runs (48 to 74 atoms): 484 to 1,386 s each on 16 vCPUs (Intel Xeon).", "PBEsol single point, in our DFT code (122 atoms): 22 s on one H100.", "RPBE single point, in our DFT code (122 atoms): 26 s on one H100.", "r²SCAN transmission in our DFT code, 4 runs (338 atoms): 157 to 490 s each on one H100.", "PBEsol transmission in our DFT code (338 atoms): 224 s on one H100.", "LAK transmission in our DFT code (338 atoms): 172 s on one H100."]}